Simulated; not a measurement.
{"step": "AlHCl2* → AlHCl* + Cl*", "face": "γ-TiAl(110)", "about": "Part of a network of reactions for the thermal atomic layer deposition of TiAl on itself. The slab was cut from the crystal at rev-vdW-DF2's lattice (a = 2.808, c = 4.064 Å), and is 8.4 Å thick, with its lowest 57% of atoms held and Al outermost. Its indices are those of the usual four-atom cell, whose a is √2 times that one. In rev-vdW-DF2 it had the lowest surface energy, by only 1 to 3%, of 8 endings of 5 low-index faces that aren't polar, each in its smallest cell, at chemical potentials midway between those of the film's equilibria with its two neighbouring solids. In rev-vdW-DF2's tests of this slab with Cl, CO and an adatom, a finer k-mesh than the energies' moved an energy of adsorption by up to 0.02 eV (1.3%), a wider cell (where the site was the same) by 0.02 eV (1.4%), and more held layers by 0.09 eV (6.0%), where the percentages are of those energies' mean size. The film is taken to be this form of the crystal, though it may grow in another, or be amorphous. The clean slab has no moment in rev-vdW-DF2, but r²SCAN+rVV10 has a magnetic state that is 5 meV an atom lower, which isn't used.", "method": "Plane-wave PAW DFT in our DFT code. rev-vdW-DF2 made the structures and vibrations, from starts that learned potentials proposed, and r²SCAN+rVV10, optB88-vdW and RPBE are single points on those structures. optB88-vdW is close kin to rev-vdW-DF2, so their agreement shows little, and RPBE has no dispersion, so it binds large fragments too weakly. A star marks what is adsorbed. Each fragment is alone in its cell on a clean face, where a film that grows is crowded and rough. Energies are electronic, with no zero-point energy unless they say so. The slab is Al48Ti36, with its lowest 48 atoms held, in a cell of 1.37 nm² by 25 Å, with a dipole correction. Its k-mesh is 2×2 shifted for structures and 3×3 for energies, which are extrapolated from a Gaussian smearing of 0.2 eV. Each energy had a search for lower electronic states. rev-vdW-DF2's also tested for a magnet, and the other methods have spin only where it found one. Wavenumbers are with the slab held still, so by the reduced mass the stretch of a bond to one of its atoms is too low, by up to about half where that atom is much the lighter. Reactants and products are each at their lowest found, and apart, from runs that aren't among those timed here. Free molecules and solids were relaxed in rev-vdW-DF2 too, in cells and meshes of their own, and each method has one cutoff for them and the slab. Atoms count as bonded within 1.22 times the sum of their covalent radii plus 0.1 Å, and hollows of different stacking aren't told apart.", "search": "The learned potential PET-MAD began 18 scans and 40 guesses with the bonds half made, and refined the lowest, which it also tried at 24 other places. Another learned potential climbed from 32 copies of the lowest tops. DFT tried 4 of the lowest paths, and a lower one may exist. Moves between sites and conformers are taken to be faster than the step. One calculator jumped between all these structures, which is the likely cause of any warning on its trajectory's energy.", "known_errors": ["Against 15 barriers of small molecules on Ru, Rh, Ir and NiAl, derived from measurements (three are those of functionals that match molecular beams, one of them RPBE), the mean absolute error was 0.41 eV (46% of the mean size) in rev-vdW-DF2, 0.50 (55%) in r²SCAN+rVV10, 0.35 (39%) in optB88-vdW and 0.16 (18%) in RPBE. On average rev-vdW-DF2 put the 7 from the gas 0.56 eV (77%) too low, the 5 splittings on the surface 0.29 eV (31%) too low and the 3 recombinations 0.28 eV (22%) too high. In rev-vdW-DF2, 29 differences between them of over 0.2 eV (0.87 on average) were 58% off, and 86% had the right sign. So rev-vdW-DF2 missed our pass mark (0.2 eV and 25%, with differences under 50% off and 85% right in sign). RPBE met it. Trends between faces are barely tested. No measured case had a halogen, a precursor or a large ligand, or was on Mo or a silicide.", "In all 26 whole reactions that were checked against tabulated enthalpies (of metal halides, carbonyls and RuO₄), all four methods put the way from the gaseous precursor to the film too far uphill, by a mean 1.6 to 1.9 eV a molecule (47% to 57% of the mean size). Their spread doesn't show this error, and how it's shared among the steps is unknown.", "A random 162 steps were searched again on PET-MAD alone, about three times as hard and from another seed. In rev-vdW-DF2 its top was over 0.1 eV lower (about 14% of a typical barrier) in 24, and that much higher in 11. Only 10 of the lower ones were converged saddles that lead to the products, and those were at most 0.5 eV lower.", "As a test of the program alone, VASP made r²SCAN+rVV10 single points on the same structures for 1099 steps of smaller fragments without spin. Its barriers differed from our DFT code's by a mean 0.004 eV (0.6% of their mean size), and by at most 0.03."], "outcome": "The top is a saddle that was converged on DFT's forces, with a negative curvature along its mode. DFT relaxations from its two sides gave the structures before and after it. Those could stop at 0.05 eV/Å, so either may be a shelf and no true minimum.", "top_above_the_reactants_eV": {"rev-vdW-DF2": 0.38, "r²SCAN+rVV10": 0.44, "optB88-vdW": 0.38, "RPBE": 0.38, "range": "0.06 eV, 15% of their mean size (0.06 eV without RPBE)"}, "top_above_the_free_molecule_eV": {"rev-vdW-DF2": -1.58, "r²SCAN+rVV10": -1.73, "optB88-vdW": -1.55, "RPBE": -0.96, "range": "0.77 eV, 53% of their mean size (0.18 eV without RPBE)", "signs": "agree"}, "reaction_energy_eV": {"rev-vdW-DF2": 0.3, "r²SCAN+rVV10": 0.35, "optB88-vdW": 0.3, "RPBE": 0.26, "range": "0.09 eV, 30% of their mean size (0.05 eV without RPBE)", "signs": "agree"}, "rates": {"about": "By transition-state theory, at kT/h over the highest in free energy of the top and the two sides, with no tunnelling, diffusion or count of equivalent paths. Where two fragments meet, a constant is per site, and is to be multiplied by both coverages. The adsorbate's atoms vibrate harmonically on a rigid slab, with imaginary modes and those under 50 cm⁻¹ raised to that, which understates the entropy of what is loosely bound.", "°C": [200, 300, 400], "forward": {"rev-vdW-DF2_zero_point_change_to_the_top_eV": -0.02, "rev-vdW-DF2_prefactor_over_the_top_at_300_°C_per_s": "6.2e+12", "log10_rate_constant_per_s": {"rev-vdW-DF2": [8.9, 9.6, 10.1], "r²SCAN+rVV10": [8.3, 9.1, 9.7], "optB88-vdW": [9.0, 9.7, 10.2], "RPBE": [9.0, 9.7, 10.1], "range": [0.7, 0.6, 0.5], "range_without_RPBE": [0.7, 0.6, 0.5]}}, "backward": {"rev-vdW-DF2_zero_point_change_to_the_top_eV": 0.0, "rev-vdW-DF2_prefactor_over_the_top_at_300_°C_per_s": "2.2e+12", "log10_rate_constant_per_s": {"rev-vdW-DF2": [11.5, 11.7, 11.8], "r²SCAN+rVV10": [11.4, 11.6, 11.7], "optB88-vdW": [11.6, 11.7, 11.8], "RPBE": [11.1, 11.3, 11.5], "range": [0.5, 0.4, 0.3], "range_without_RPBE": [0.2, 0.1, 0.1]}}, "from_the_gas": {"about": "Of an ideal gas that is trapped at every collision, and then either leaves or takes this step, on 15 sites a nm².", "collisions_per_site_and_s_at_10_Pa": [8100.0, 7400.0, 6800.0], "log10_chance_per_collision": {"rev-vdW-DF2": [0.0, 0.0, 0.0], "r²SCAN+rVV10": [0.0, 0.0, 0.0], "optB88-vdW": [0.0, 0.0, 0.0], "RPBE": [0.0, 0.0, 0.0], "range": [0.0, 0.0, 0.0], "range_without_RPBE": [0.0, 0.0, 0.0]}}}, "in_rev-vdW-DF2": {"apart": {"AlHCl2*": "Al to 4 Al and 1 Ti; Cl to 1 Al (×2); H to 1 Al", "AlHCl*": "Al to 4 Al and 1 Ti; H to 1 Al", "Cl*": "Cl to 2 Al"}, "along_the_path": {"before": {"eV_against_the_top_on_the_structures_mesh": -0.37, "parting_Al1–Cl2_Å": 2.24, "bonded": "Al to 4 Al and 1 Ti; Cl to 1 Al (×2); H to 1 Al"}, "top": {"eV_against_the_top_on_the_structures_mesh": 0.0, "parting_Al1–Cl2_Å": 3.02, "bonded": "Al to 4 Al and 1 Ti; Cl to 2 Al; H to 1 Al"}, "after": {"eV_against_the_top_on_the_structures_mesh": -0.06, "parting_Al1–Cl2_Å": 3.53, "bonded": "Al to 4 Al and 1 Ti; Cl to 2 Al; H to 1 Al"}}, "at_the_top": {"bonds_to_the_slab_Å": {"Al1–Al(s)": [2.6, 2.83, 2.89, 3.09], "Al1–Ti(s)": [2.63], "Cl2–Al(s)": [2.32, 2.78], "H4–Al(s)": [1.76]}, "own_bonds_Å": {"Al1–Cl3": 2.14, "Al1–H4": 1.79}, "bader_charge_e": -1.5, "bader_charges_e": {"Al1": 1.01, "Cl2": -0.83, "Cl3": -0.81, "H4": -0.86}, "work_function_eV": {"clean": 4.29, "with_it": 4.88}, "d_band_centre_of_the_bonded_atoms_when_clean_eV": 1.13, "largest_move_of_a_slab_atom_Å": 0.22, "wavenumbers_cm-1": "79i 54 58 72 122 177 230 232 497 533 1097 1276", "structure_Å": "Al1 0.00 0.00 1.32; Cl2 -1.95 2.15 2.14; Cl3 -0.44 -1.02 3.15; H4 1.39 1.02 1.80; Ti(s) -0.18 -0.28 -1.29; Al(s) 1.93 -1.67 -0.03; Al(s) -2.23 -1.69 0.00; Al(s) 2.03 1.15 0.16; Al(s) -2.29 1.10 0.09; Al(s) -2.18 3.95 0.03"}}, "notes": ["No barrier was sought between the gas and its adsorbed state."], "run_times": ["a search for a fragment's poses with the learned potential PET-MAD (88 atoms): 431 s on 16 vCPUs (AMD EPYC).", "a search for a step's saddles with the learned potential PET-MAD (88 atoms): 655 s on 16 vCPUs (Intel Xeon).", "rev-vdW-DF2 search for a saddle and its ends in our DFT code, with the learned potential PET-MAD choosing the steps, 2 runs (88 atoms): 318 to 505 s each on 16 vCPUs (AMD EPYC).", "rev-vdW-DF2 relaxation of a slab in our DFT code (84 atoms): 24 s on 16 vCPUs (AMD EPYC).", "rev-vdW-DF2 single point on a slab in our DFT code, with a search for lower electronic states, 3 runs (84 to 88 atoms): 22 to 854 s each on 16 vCPUs (AMD EPYC, Intel Xeon).", "r²SCAN+rVV10 single point on a slab in our DFT code, with a search for lower electronic states, 2 runs (84 to 88 atoms): 85 to 205 s each on 16 vCPUs (AMD EPYC, Intel Xeon).", "optB88-vdW single point on a slab in our DFT code, with a search for lower electronic states, 2 runs (84 to 88 atoms): 35 to 46 s each on 16 vCPUs (AMD EPYC).", "RPBE single point on a slab in our DFT code, with a search for lower electronic states, 2 runs (84 to 88 atoms): 26 to 73 s each on 16 vCPUs (AMD EPYC, Intel Xeon).", "searches for saddles and their ends with a learned potential, and not DFT (88 atoms): 23 s on one shared H100.", "rev-vdW-DF2 force constants of an adsorbate by finite differences in our DFT code (88 atoms): 237 s on 16 vCPUs (AMD EPYC)."]}